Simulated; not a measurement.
{"formula": "Ba2RhIrSn4", "space_group": "Amm2", "property": "relaxed structure and formation energy", "method": {"name": "r²SCAN", "program": "dft", "known_error": "On alloys and other crystals with few anions or none in our tests, it missed measured formation enthalpies by 0.05 eV per atom and volumes by 1.5% on average. Its competing phases and elements may have used any of our builds. Put on one zero, their energies agreed within 0.13 meV per atom in nine of ten, but about one magnetic run in fifty ended in another state."}, "notes": ["A learned potential took the relaxation's first steps, and DFT finished it. No distortion of lower symmetry was looked for, except any that an order of spins or orbitals brings, so the crystal may be unstable against one.", "The values with spin–orbit coupling rest on a further run, with no atom moved. All the others leave it out.", "The hull is built from a list of measured and predicted phases of these elements, in the same method. Most of those were relaxed by a learned potential and then loosely by DFT, which in a few left the potential's cell as it was.", "In our tests the cohesive energies of 22 transition metals missed by 0.4 eV per atom on average, and a compound carries its elements' errors in proportion.", "The states at the Fermi level are averaged over about 0.1 eV.", "A label such as Ba1 counts that element's sites, in the structure's order.", "The formation energy is relative to bcc Ba, fcc Rh, fcc Ir and grey Sn.", "Our list of phases has no other structure of this formula, so none was compared.", "r²SCAN puts grey tin, the reference for Sn, about 0.1 eV per atom too far below white tin, the metal (against the real difference in Mehl et al., arXiv:2010.07168). So a metal's formation energy can be about 0.1 eV too high for each Sn atom, as our fit to measured intermetallics also finds, with a wide scatter. That changes its energy above the hull only where elemental Sn is a competing phase."], "structure": {"cell": {"a": 7.699, "b": 4.391, "c": 12.701}, "sites": [["Ba", "2a", 0, 0, 0], ["Ba", "2b", 0.5, 0, 0.104], ["Rh", "2a", 0, 0, 0.2695], ["Ir", "2b", 0.5, 0, 0.8341], ["Sn", "4c", 0.1976, 0, 0.7188], ["Sn", "4c", 0.3012, 0, 0.3831]], "relaxed_in": "r²SCAN", "before_relaxation": {"source": "a calculated one from the Open Quantum Materials Database", "space_group": "Amm2", "cell": {"a": 7.782, "b": 4.452, "c": 12.383}, "sites": [["Ba", "2a", 0, 0, 0], ["Ba", "2b", 0.5, 0, 0.1102], ["Rh", "2a", 0, 0, 0.2722], ["Ir", "2b", 0.5, 0, 0.8378], ["Sn", "4c", 0.1974, 0, 0.7186], ["Sn", "4c", 0.3017, 0, 0.3897]]}}, "values": {"formation_energy_eV_per_atom": -0.653, "energy_above_hull_meV_per_atom": 2, "cohesive_energy_eV_per_atom": 4.36, "band_gap_eV": 0.0, "states_at_fermi_level_per_eV_per_atom": 0.43, "unenhanced_sommerfeld_coefficient_mJ_per_K2_per_mol_of_atoms": 1.02, "density_g_per_cm3": 8.08, "volume_Å3_per_atom": 26.84, "magnetic_order": "none", "formation_energy_with_spin_orbit_eV_per_atom": -0.647, "band_gap_with_spin_orbit_eV": 0.0, "states_at_fermi_level_with_spin_orbit_per_eV_per_atom": 0.44, "dimensions_of_bonding": 3, "is_polar": true, "nearest_neighbours_Å": {"Rh–Sn": 2.73, "Ir–Sn": 2.75, "Ba–Rh": 3.42, "Ba–Ir": 3.43}, "neighbours": {"Ba1": "3 Rh (1 at 3.42 and 2 at 3.66 Å), 10 Sn (4 at 3.52, 4 at 3.85 and 2 at 3.88 Å) and 2 Ba at 4.07 Å", "Ba2": "3 Ir (1 at 3.43 and 2 at 3.66 Å), 10 Sn (4 at 3.52, 2 at 3.86 and 4 at 3.88 Å) and 2 Ba at 4.07 Å", "Rh": "6 Sn (2 at 2.73 and 4 at 2.75 Å) and 3 Ba (1 at 3.42 and 2 at 3.66 Å)", "Ir": "6 Sn at 2.75 Å and 3 Ba (1 at 3.43 and 2 at 3.66 Å)", "Sn1": "2 Rh at 2.75 Å, 1 Ir at 2.75 Å, 3 Sn (1 at 3.04 and 2 at 3.13 Å) and 5 Ba (2 at 3.52, 2 at 3.85 and 1 at 3.88 Å)", "Sn2": "1 Rh at 2.73 Å, 2 Ir at 2.75 Å, 3 Sn (1 at 3.06 and 2 at 3.13 Å) and 5 Ba (2 at 3.52, 1 at 3.86 and 2 at 3.88 Å)"}, "lowest_mixture_of_other_formulas": [{"formula": "BaIrSn2", "space_group": "Cmcm", "share_of_atoms": 0.5, "formation_energy_eV_per_atom": -0.611, "structure_is_by_analogy": true}, {"formula": "BaRhSn2", "space_group": "Cmcm", "share_of_atoms": 0.5, "formation_energy_eV_per_atom": -0.699, "structure_is_by_analogy": true}], "energy_above_that_mixture_meV_per_atom": 2}, "notes_on_the_results": {"notes": ["No lower state came from starting with parallel or opposed spins."]}, "run_times": {"relaxation_and_ground_state": ["The learned potential PET-MAD, first guess at the structure, which DFT may not use (8 atoms): 14 s on 4 vCPUs (AMD EPYC).", "r²SCAN single point, 6 runs (8 atoms): from 12 s (144 k-points, light settings) to 42 s (432 k-points) on 4 vCPUs (AMD EPYC), summing to 2.1 min.", "r²SCAN single point, 4 runs (16 atoms, spin-polarised, light settings): from 18 s to 29 s (both of those: 72 k-points) on 16 vCPUs (AMD EPYC), summing to 93 s.", "r²SCAN relaxation (8 atoms, 192 k-points, 6 steps): 15 s on 16 vCPUs (AMD EPYC).", "r²SCAN single point with band energies (8 atoms, 225 k-points, bands at 208 k-points): 18 s on 16 vCPUs (AMD EPYC).", "r²SCAN single point with density of states (8 atoms, 96 k-points, 768-point k-mesh for the density of states): 17 s on 16 vCPUs (AMD EPYC).", "r²SCAN+SOC single point with density of states (8 atoms, 96 k-points, 768-point k-mesh for the density of states): 48 s on 16 vCPUs (AMD EPYC).", "Together these used 60 vCPU-minutes."]}}